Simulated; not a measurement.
{"formula": "CuNiS2", "space_group": "Pmn2_1", "property": "electric field gradients and quadrupole couplings", "method": {"name": "r²SCAN", "program": "our DFT code", "known_error": "In our tests on 74 crystals, 83 quadrupole couplings of various elements lay typically 10% from the measured ones, and within 25% four times in five, though small ones can be far off."}, "notes": ["The gradients are for atoms at rest. Vzz is the tensor's principal value of largest size. A coupling is the size of eQVzz/h, for the isotope's tabulated quadrupole moment Q (Stone, IAEA, INDC(NDS)-0833, 2021). A site's number counts its element's sites in the structure's order.", "The gradient at Ni is less sure than the known error says. In our repeats of gradients over 0.3 × 10²¹ V/m² that passed our other checks, our DFT code's and VASP's sizes differed by over a quarter at 17 of 48 sites of Ni and 12 of 44 of Ir, against 4% of all others."], "caution": "Some of these results are doubtful; see the notes after them.", "structure": {"cell": {"a": 3.312, "b": 6.245, "c": 5.867}, "sites": [["Cu", "2a", 0, 0.1004, 0], ["Ni", "2a", 0, 0.6712, 0.0454], ["S", "2a", 0, 0.1381, 0.3777], ["S", "2a", 0, 0.3993, 0.789]], "relaxed_in": "r²SCAN", "starting_structure": "a calculated one from the Alexandria database"}, "values": {"sites": {"Cu": {"Vzz_1e21_V_per_m2": -2.99, "asymmetry": 0.88, "Vzz_axis": "at 21° to its shortest bond (to S)", "isotope": "63Cu", "quadrupole_coupling_size_MHz": 15.9, "highest_NQR_line_MHz": 8.92}, "Ni": {"Vzz_1e21_V_per_m2": -5.35, "asymmetry": 0.1, "isotope": "61Ni", "quadrupole_coupling_size_MHz": 20.9, "highest_NQR_line_MHz": 10.5}, "S1": {"Vzz_1e21_V_per_m2": -5.61, "asymmetry": 0.06, "isotope": "33S", "quadrupole_coupling_size_MHz": 9.41, "highest_NQR_line_MHz": 4.71}, "S2": {"Vzz_1e21_V_per_m2": 7.02, "asymmetry": 0.68, "isotope": "33S", "quadrupole_coupling_size_MHz": 11.8, "highest_NQR_line_MHz": 6.33}}}, "ground_state": {"method": "r²SCAN", "program": "our DFT code", "energy_above_hull_meV_per_atom": 15, "magnetic_order": "none"}, "notes_on_the_results": {"notes": ["By Löwdin's projections, Cu's d orbitals hold 9.69 electrons, and dxy + dx²−y² − (dxz + dyz)/2 − dz² is +0.01, with z along the axis of Vzz. These counts move charge from anions to cations, so they compare only between sites with like neighbours, and to about 0.03 electron. A positive imbalance makes Vzz more positive, but uneven p orbitals, which aren't counted, often outweigh it.", "At Ni, S1 and S2, a coarser mesh of k-points may change the gradient by up to a quarter, or by 0.04 × 10²¹ V/m² where it is small.", "Where the asymmetry is near 1, Vzz's sign and axis say little."]}, "run_times": {"this_property": ["Our DFT code, r²SCAN single point with electric field gradients, 2 runs (8 atoms): 19 s (1,568 k-points) and 21 s (3,240 k-points) on 16 vCPUs (AMD EPYC).", "Our DFT code, r²SCAN single point (8 atoms, 728 k-points): 38 s on 4 vCPUs (AMD EPYC).", "Together these used 13 vCPU-minutes."]}}